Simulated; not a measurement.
{"formula": "C9H14N4O4", "space_group": "P2_1", "property": "spin–orbit splittings at the band edges", "method": {"name": "r²SCAN with spin–orbit coupling", "program": "dft", "known_error": "In our tests on 11 semiconductors with no atom heavier than tellurium, r²SCAN's split-off energies were typically 5% under the measured ones (in Carrier and Wei, arXiv:cond-mat/0403409), while its gaps are usually too narrow, and its spin splittings have had only one test against measurement (Sakano et al., arXiv:1205.3005)."}, "notes": ["The bands, and so the gap, were made self-consistent with spin–orbit coupling, with no atom moved.", "Coordinates of k are in the reciprocal axes of the conventional cell.", "The remaining notes are on the crystal's structure and ground state.", "In a crystal of molecules, the gap in r²SCAN+rVV10 was typically 35 to 45% narrower than by G₀W₀ in our tests."], "values": {"r²SCAN_gap_without_the_coupling_eV": 3.53, "r²SCAN_gap_with_the_coupling_eV": 3.52, "valence_top_at": "near k = (0.25, 0, 0.08)", "conduction_bottom_at": "Γ", "valence_spin_splitting_meV": 4, "conduction_spin_splitting_meV": 0, "conduction_spin_splitting_coefficient_α_eV_Å": "under 0.05"}, "structure": {"cell": {"a": 8.467, "b": 7.519, "c": 8.936, "beta": 118.41}, "sites": [["C", "2a", 0.0397, -0.0028, 0.2725], ["C", "2a", 0.0705, 0.0028, 0.1223], ["C", "2a", 0.0828, 0.5104, 0.0503], ["C", "2a", 0.1248, 0.0059, 0.8489], ["C", "2a", 0.3663, 0.3547, 0.6799], ["C", "2a", 0.3724, 0.5516, 0.6379], ["C", "2a", 0.4572, 0, 0.0607], ["C", "2a", 0.4409, 0.2324, 0.5946], ["C", "2a", 0.4392, 0.6428, 0.8095], ["H", "2a", 0.0128, 0.6246, 0.7109], ["H", "2a", 0.0627, 0.3979, 0.7479], ["H", "2a", 0.0434, 0.0115, 0.6001], ["H", "2a", 0.1639, 0.9651, 0.387], ["H", "2a", 0.1817, 0.5875, 0.4035], ["H", "2a", 0.2761, 0.0067, 0.7179], ["H", "2a", 0.2274, 0.3174, 0.6428], ["H", "2a", 0.3237, 0.6784, 0.8263], ["H", "2a", 0.353, 0.2398, 0.4566], ["H", "2a", 0.4256, 0.7788, 0.3786], ["H", "2a", 0.4306, 0.5355, 0.254], ["H", "2a", 0.4689, 0.0143, 0.9456], ["H", "2a", 0.4679, 0.5682, 0.5898], ["H", "2a", 0.4801, 0.2606, 0.1753], ["O", "2a", 0.2028, 0.6202, 0.5182], ["O", "2a", 0.2386, 0.5154, 0.0704], ["O", "2a", 0.4488, 0.0523, 0.6473], ["O", "2a", 0.4685, 0.336, 0.8623], ["N", "2a", 0.0459, 0.5125, 0.1817], ["N", "2a", 0.1544, -0.0011, 0.7152], ["N", "2a", 0.2334, 0.0018, 0.1465], ["N", "2a", 0.2631, 0.0043, 0.011]], "relaxed_in": "r²SCAN+rVV10", "starting_structure": "a measured one from the Crystallography Open Database"}, "ground_state": {"method": "r²SCAN+rVV10", "program": "dft", "energy_above_hull_meV_per_atom": 224, "magnetic_order": "none"}, "notes_on_the_results": {"notes": ["Without the coupling, neither edge is a threefold level that lies clear of the other bands, so no split-off energy is given.", "Spins at the valence edge: the band's two branches lie 3.8 meV apart. The edge lies 0.189 Å⁻¹ from the zone-boundary point k = (0.5, 0, 0), where time reversal makes them meet, and 16 meV higher than the band there. That is more than the splitting, so the edge has been moved by something else, and no linear coefficient describes it.", "Spins at the conduction edge: the band's two branches lie within 1 meV of each other. Near Γ they have no splitting that is linear in k, or one with a coefficient under 0.05 eV Å.", "The remaining notes are on the crystal's structure and ground state.", "Its volume ends 8% smaller than in the measured structure from which it began. The calculation leaves out thermal and zero-point expansion."]}, "run_times": {"this_property": ["r²SCAN single point, 2 runs (62 atoms): 17 s (3×3×3 k-mesh) and 40 s (90 k-points) on 16 vCPUs (Intel Xeon).", "r²SCAN single point with band energies, 3 runs (62 atoms, 3×3×3 k-mesh): from 15 s (bands at 16 k-points) to 85 s (bands at 74 k-points) on 16 vCPUs, summing to 2.0 min.", "r²SCAN+SOC single point with band energies (62 atoms, 3×3×3 k-mesh, with a search for the band edges over many further k-points): 4.0 min on 16 vCPUs (Intel Xeon).", "Together these used 1.9 vCPU-hours."]}}